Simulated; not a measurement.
{"material": "amorphous As₃₅Ge₁₃Se₅₂", "nominal_atomic_percent": {"As": 35.0, "Ge": 13.0, "Se": 52.0}, "how_its_cells_were_made": "A learned potential (a NEP) cooled 6 melts of about 100 atoms (starting temperature 1200 K) at 0.7 K/ps, under 0.3 GPa, and another, PET-MAD, annealed them. VASP, in r²SCAN+rVV10 without spin, then relaxed each glass's atoms and volume at 0 K. The melts were cooled under a load, which was chosen to bring six trial glasses near their measured densities. So fast a quench leaves more disorder than a real glass has, and the composition may really crystallise or unmix.", "cell": "Number 4 of 6. One cell's values scatter about the glass's.", "atoms_in_the_cell": {"As": 36, "Ge": 13, "Se": 53}, "structure": {"method": "A learned potential's quench, last relaxed in r²SCAN+rVV10 by our DFT code.", "cubic_cell_side_angstrom": 14.312, "positions_angstrom": {"As": [[3.97, 3.6, 4.11], [2.51, 9.31, 7.27], [2.04, 6.96, 13.05], [11.43, 5.42, 7.81], [5.2, 13.75, 4.33], [0.64, 11.08, 11.23], [12.21, 2.41, 6.12], [13.51, 6.0, 1.43], [1.95, 12.77, 8.57], [11.76, 1.11, 12.7], [12.73, 11.44, 12.39], [10.26, 3.98, 6.16], [12.41, 7.94, 2.61], [6.23, 6.25, 5.3], [8.74, 2.25, 11.35], [11.34, 0.91, 0.84], [6.71, 14.0, 6.31], [10.47, 0.65, 6.7], [1.2, 8.21, 3.91], [0.13, 4.07, 4.24], [2.54, 8.41, 9.72], [13.18, 2.63, 10.0], [1.02, 1.35, 9.91], [11.11, 9.27, 6.18], [10.39, 4.68, 9.92], [0.45, 13.11, 1.06], [2.95, 0.12, 6.92], [3.87, 9.74, 12.46], [2.18, 5.41, 3.67], [8.79, 3.36, 2.14], [14.26, 9.51, 2.13], [4.57, 5.56, 7.07], [8.43, 9.4, 9.43], [13.35, 3.83, 7.86], [13.02, 13.16, 2.85], [9.36, 7.56, 1.77]], "Ge": [[9.5, 8.56, 12.97], [1.93, 1.2, 2.52], [4.47, 4.49, 12.96], [8.13, 1.62, 3.77], [5.14, 12.48, 13.15], [5.87, 1.09, 12.95], [1.57, 5.18, 11.33], [10.88, 9.44, 9.88], [10.03, 11.41, 6.64], [5.52, 9.9, 5.48], [7.88, 9.45, 4.87], [6.35, 5.76, 9.78], [11.28, 3.54, 2.73]], "Se": [[11.46, 11.69, 10.37], [13.66, 4.39, 11.58], [8.24, 6.86, 14.04], [9.09, 1.65, 0.47], [12.36, 8.79, 8.14], [5.07, 14.21, 8.05], [13.37, 11.04, 3.84], [7.34, 8.53, 2.72], [14.08, 7.34, 13.82], [10.48, 9.44, 0.65], [4.97, 10.54, 0.17], [3.73, 0.11, 13.19], [9.21, 2.82, 9.06], [9.91, 0.13, 11.54], [5.62, 3.9, 8.55], [8.58, 6.28, 10.42], [6.89, 14.19, 2.67], [8.41, 11.64, 8.4], [11.36, 7.89, 11.62], [1.43, 5.21, 5.92], [0.32, 8.76, 10.61], [1.91, 6.14, 9.14], [11.53, 4.95, 0.64], [1.02, 1.85, 4.59], [7.18, 13.53, 13.62], [8.95, 11.53, 4.51], [5.86, 4.88, 3.37], [4.82, 11.45, 11.02], [2.13, 2.17, 7.89], [6.57, 1.44, 10.7], [9.03, 8.07, 6.45], [4.93, 11.39, 3.72], [6.88, 2.06, 5.76], [2.27, 13.2, 2.7], [13.49, 7.4, 4.75], [8.06, 10.03, 11.78], [1.87, 10.86, 13.27], [3.15, 5.56, 0.35], [5.53, 7.43, 8.27], [13.46, 13.78, 12.4], [10.21, 0.52, 4.32], [4.49, 10.65, 7.53], [11.16, 12.87, 1.28], [0.47, 1.19, 0.65], [3.9, 2.42, 2.04], [6.23, 3.24, 13.98], [10.68, 5.43, 4.3], [0.95, 11.1, 7.15], [4.45, 7.85, 4.82], [5.23, 6.42, 11.8], [11.82, 12.97, 6.74], [2.97, 3.25, 11.64], [14.17, 13.89, 8.81]]}}, "density": {"method": "The volume that VASP's r²SCAN+rVV10 gave after the learned potential's quench.", "known_error": "It was about 4% under the measured density in 32 chalcogenide glasses and films.", "g_per_cm3": 4.43}, "thermal_conductivity": {"method": "Calculated by the harmonic theory of Allen and Feldman, in r²SCAN+rVV10 without spin, by our plane-wave PAW DFT code. That relaxed the cell's atoms again at its volume, to 0.003 eV/Å, and found its force constants by perturbation theory, at 300 eV and Γ. They were interpolated to 4×4×4 wavevectors. The long-ranged forces of the Born charges are left out in this cell, where the filled and empty levels at that k-point, which may be a defect's, lie within 0.5 eV, and the levels there are smeared by 0.05 eV. A mode's diffusivity sums its couplings to the others by the heat flux, and we gave that sum's delta function a Gaussian's standard deviation of 0.38 meV, which is four spacings of the lower half of the modes. The modes have Bose–Einstein statistics, and the structure is frozen at every temperature. Anharmonicity, the long free paths of sound waves, any electrons' heat and a film's interfaces are left out.", "known_error": "It usually reads low, and it failed its check on changes. For about 35 chalcogenide glasses and films at room temperature, it gave a median of about 0.75 of the measured value, and 0.6 to 1.15 for eight in ten. Most bulk selenides read about 0.7, as did Ge₂Sb₂Te₅, the best-measured film, while one laboratory's films and two Te-rich glasses mostly read high. It followed the changes among bulk Ge–Ga–Se glasses, but among like tellurides it did worse than assuming none. Other temperatures are unchecked, and many such glasses soften or crystallise below 600 K.", "at_300_k_w_per_m_k": 0.157, "along_x_y_and_z_at_300_k_w_per_m_k": [0.163, 0.155, 0.152], "by_temperature_w_per_m_k": {"100 K": 0.142, "150 K": 0.15, "200 K": 0.154, "250 K": 0.156, "300 K": 0.157, "400 K": 0.158, "500 K": 0.158, "600 K": 0.159}}, "run_times": ["r²SCAN+rVV10 relaxation, perturbation theory and Allen–Feldman sums in our DFT code (102 atoms): 1,077 s on 16 vCPUs (AMD EPYC)."]}